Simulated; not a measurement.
{"formula": "Cs3(B12H12)Cl", "space_group": "R-3m", "property": "lattice thermal conductivity", "of": {"temperature_K": 300}, "method": {"name": "the phonons' Boltzmann equation with three-phonon, four-phonon and isotope scattering, and wave-like tunnelling between branches, on forces from r²SCAN", "program": "The DFT code, and phono3py 4.13, with our own scripts for the force constants, the four-phonon rates and the isotopes' scattering", "known_error": "In our test of r²SCAN near 300 K on 44 crystals that are bonded in three dimensions, it lay typically 13% above single crystals' measured values and 50% above polycrystals', and one in ten was off by a factor of 2. None of those was a metal or a magnet, or held hydrogen. Our first tests had four-phonon rates from the quartic constants alone. With this record's method, on r²SCAN's or r²SCAN+rVV10's forces from the DFT code, 68 crystals' conductivities near 300 K lay a median of 12% above their measured values, and missed them by a factor of 1.3 on average. Most of those have no molecular ion."}, "notes": ["The crystal is taken as perfectly ordered, and any mixing of its elements on one kind of site, as in a solid solution, would usually lower the conductivity, and greatly if their masses differ widely.", "The conductivity is a mean over directions, for the perfect lattice as it is at 0 K, whether or not that survives to this temperature.", "The force constants were fitted to the forces in 50 randomly displaced supercells, with Born charges found by perturbation theory with r²SCAN.", "The strongest bonds set the cubic forces' share, which says little of a loosely held atom.", "The carriers' medians are weighted by the heat that each mode carries, and that of the free path needn't be the product of the other two. These medians follow whichever modes still carry the heat, so more scattering can raise them.", "Branches are counted from the lowest at each wavevector.", "The phonons' mesh has 225 wavevectors, and a listed mode's share of the heat is that of all its equivalent wavevectors together. The modes nearest Γ also stand for the longer waves that the mesh misses, so their shares, and those of the lowest frequencies, depend on the mesh. The four-phonon rates are sampled at random, so the lifetime and share of a mode that is scattered mostly that way can be far off.", "Tunnelling between branches is in the conductivity, and is left out of the shares of the heat and of the medians.", "Hydrogen's zero-point motion is large, and its effect on the force constants is left out. In our test, r²SCAN gave LiH 1.5 times its measured conductivity, and NaH 3 times a pressed pellet's.", "Wavevectors q are in the reciprocal axes of the conventional cell.", "The remaining notes are on the crystal's structure and ground state.", "The gap in r²SCAN is typically 20 to 30% too narrow, by our tests."], "values": {"conductivity_W_per_m_K": 0.5, "conductivity_by_axis_W_per_m_K": {"a": 0.49, "b": 0.49, "c": 0.51}, "isotopically_pure_conductivity_W_per_m_K": 0.5, "conductivity_in_100_nm_grains_W_per_m_K": 0.43, "conductivity_by_axis_within_one_100_nm_grain_W_per_m_K": {"a": 0.42, "b": 0.42, "c": 0.45}, "frequency_below_which_heat_is_carried_in_100_nm_grains_cm-1": {"50%": 28, "90%": 59}, "percent_of_heat_by_the_lowest_three_branches_in_100_nm_grains": 80, "lattice_thermal_diffusivity_mm2_per_s": 0.37, "isochoric_heat_capacity_MJ_per_m3_K": 1.35, "heat_carriers": {"median_free_path_nm": 12, "median_speed_km_per_s": 1.6, "median_lifetime_ps": 8.1, "percent_of_heat_capacity_that_carries_half_the_heat": 0.89}, "frequency_below_which_heat_is_carried_cm-1": {"50%": 27, "90%": 58}, "percent_of_heat_by_frequency_cm-1": {"0 to 20": 15, "20 to 30": 44, "30 to 40": 22, "40 to 50": 7, "50 to 60": 5, "60 to 70": 2, "70 to 80": 0, "80 to 90": 1, "over 90": 4}, "percent_of_heat_by_branch": {"1": 29, "2": 26, "3": 28, "4": 3, "5": 1, "6": 2, "7 to 84": 11}, "modes_that_carry_the_most_heat": [{"branch": 3, "at": "q = (1/5, 0, 0)", "equivalent_wavevectors": 6, "frequency_cm-1": 24, "speed_km_per_s": 3.1, "lifetime_ps": 12, "percent_of_heat": 12.5}, {"branch": 2, "at": "q = (1/5, 0, 0)", "equivalent_wavevectors": 6, "frequency_cm-1": 15, "speed_km_per_s": 1.9, "lifetime_ps": 15, "percent_of_heat": 6.0}, {"branch": 1, "at": "q = (1/5, 0, 0)", "equivalent_wavevectors": 6, "frequency_cm-1": 14, "speed_km_per_s": 1.9, "lifetime_ps": 14, "percent_of_heat": 5.0}, {"branch": 1, "at": "q = (0, 1/5, 1/3)", "equivalent_wavevectors": 6, "frequency_cm-1": 21, "speed_km_per_s": 1.6, "lifetime_ps": 13, "percent_of_heat": 4.0}, {"branch": 3, "at": "q = (0, 0, 1/3)", "equivalent_wavevectors": 2, "frequency_cm-1": 27, "speed_km_per_s": 2.5, "lifetime_ps": 11, "percent_of_heat": 3.9}, {"branch": 3, "at": "q = (1/5, 0, 1/3)", "equivalent_wavevectors": 6, "frequency_cm-1": 35, "speed_km_per_s": 2.3, "lifetime_ps": 5.8, "percent_of_heat": 3.8}, {"branch": 1, "at": "q = (1/5, 0, 1/3)", "equivalent_wavevectors": 6, "frequency_cm-1": 21, "speed_km_per_s": 1.6, "lifetime_ps": 13, "percent_of_heat": 3.7}, {"branch": 3, "at": "q = (0, 1/5, 1/3)", "equivalent_wavevectors": 6, "frequency_cm-1": 36, "speed_km_per_s": 2.4, "lifetime_ps": 5.1, "percent_of_heat": 3.5}], "heat_capacity_weighted_anharmonic_linewidth_percent_of_frequency": 3.2, "cubic_forces_at_classical_thermal_displacements_percent_of_harmonic": 16, "four_phonon_percent_of_heat_carrying_phonons_scattering": 16, "tunnelling_percent_of_conductivity": 14}, "structure": {"cell": {"a": 10.387, "c": 11.784}, "sites": [["Cs", "9d", 0.5, 0, 0.5], ["B", "18h", 0.0569, 0.9431, 0.3862], ["B", "18h", 0.0922, 0.9078, 0.5271], ["H", "18h", 0.0976, 0.9024, 0.306], ["H", "18h", 0.1575, 0.8425, 0.5473], ["Cl", "3a", 0, 0, 0]], "relaxed_in": "r²SCAN", "starting_structure": "a calculated one from the Materials Project"}, "ground_state": {"method": "r²SCAN", "program": "dft", "energy_above_hull_meV_per_atom": 0, "magnetic_order": "none"}, "notes_on_the_results": {"notes": ["The isotopes' scattering is by Tamura's formula, with each atom's density of modes from our own sum over 11,904 wavevectors, in place of phono3py's widths.", "The four-phonon rates are our own sum of the golden rule. Beside the quartic constants, their amplitude has the cubic ones in second order, which cancel much of the quartic term where stiff bonds swing.", "Resonances, which the three-phonon rates already count, are subtracted from the four-phonon ones, and a rate that then falls below zero is set to zero.", "The tunnelling is calculated without the isotopes' widths, since Tamura's formula overstates those in this crystal's very narrow bands.", "The conductivity along c may not be converged, since the mesh of phonons has no more wavevectors along c than the coarser one that checks it.", "The conductivity would be 22% higher without four-phonon scattering, and 1% higher in the relaxation-time approximation.", "Our own correction for the longest sound waves, which phono3py's mesh samples poorly, gives 18% of the conductivity.", "The grains' walls are taken to scatter every phonon. The conductivity in grains includes 0.07 W/(m K) of tunnelling, which was calculated again with the walls' scattering added to the modes' widths. The values by axis within one grain include tunnelling.", "Tunnelling isn't calculated again for the mean values without four-phonon scattering and with one isotope of each element, but is held at 0.07 W/(m K).", "By the fitted force constants, the lowest optical mode at Γ is 46 cm⁻¹, moving the atoms mostly along c, with 93% of its kinetic energy on Cs; and the lowest mode of the waves that double the cell, at q = (1/2, 0, 1/2), is 34 cm⁻¹, with 91% of its kinetic energy on Cs. Under 40 cm⁻¹ the fit can be off by tens of cm⁻¹, and can hide a weak instability. A mode can be low because its atoms are heavy, so these shares needn't show which atom is held most loosely.", "A separate calculation of its harmonic spectrum, by frozen waves, found no imaginary mode at its own wavevectors."]}, "run_times": {"this_property": ["Drawing of randomly displaced supercells: 2 s on 4 vCPUs (Intel Xeon).", "r²SCAN single point, 54 runs: from 4 s (84 atoms, 4 k-points) to 18 s (140 atoms, 2×2×2 k-mesh) on 16 vCPUs (AMD EPYC), summing to 9.0 min.", "r²SCAN DFPT permittivity and Born charges with their ground state (28 atoms, 32 k-points, further k-points of its own for the field's response): 14 s on 16 vCPUs (AMD EPYC).", "phono3py and our own script, phonon Boltzmann transport with three-phonon scattering and randomly sampled four-phonon processes, after a fit of force constants to given forces (28 atoms, 225 three-phonon q-points): 35 min on 16 vCPUs (AMD EPYC).", "Together these used 12 vCPU-hours."]}}